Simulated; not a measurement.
{"property": "binding energies and charge levels of a defect pair", "host": "β-Ga₂O₃", "formula": "Ga2O3", "space_group": "C2/m", "defect": "Sn on a site of Ga next to a vacancy of O", "symbol": "Sn_Ga–v_O", "method": "The defects' values and the gaps are calculated by DFT, and not measured. The main ones are the hybrid HSE06's, with PBE0's and r²SCAN's beside them where those were obtained. The program is the DFT code, a plane-wave PAW code, at 420 eV, with one mean-value k-point in each supercell. In every functional the cell is held at r²SCAN's lattice, and the host's sites and the distances between them are r²SCAN's. At each charge r²SCAN relaxed many starts in the small cell (sites, bonds made or broken, spins and random moves), and the best of those in the main cell. HSE06 then relaxed the best few at the charges that might be stable, with further starts where a carrier might settle on one atom. PBE0, whose gap is wider, relaxed HSE06's lowest states again. Charged cells have Kumagai and Oba's correction (Phys. Rev. B 89, 195205), by our own code, with the static permittivity. Band edges are the perfect crystal's in the same functional, a hybrid's from a coarse mesh plus r²SCAN's change to a fine one, and they aren't shifted to the measured gap. A state of the pair counts only if its parts' own sites are within 1.33 times the shortest distance between such sites, or a guest that has left its site is itself that near. A charge that had seemed stable with them further apart had a second search, for nearest pairs alone. Some of the pair's states weren't run in PBE0 or the large cell. A hybrid's band edges have the atoms where its own relaxed perfect supercell has them. As a check of the size, r²SCAN's lowest structures were relaxed again in the large cell. There is no spin–orbit coupling, dispersion term or vibrational energy. Each run's spin is collinear and fixed. Open shells with no net spin were tried only on dangling bonds in a covalent crystal, or where some moments had turned over by themselves. Holes on separate anions were mostly tried only with parallel spins, so their net spin is undecided.", "known_error": "Against 60 measured levels of pairs, most of them in Si and none a deep one in an oxide, this method's HSE06 missed by 0.09 eV on average and by at most 0.42, so close levels or spins may be in the wrong order, and 14 of the 60 came out metastable or at or beyond a band's edge. Against 18 measured binding energies HSE06 missed by 0.21 eV on average and by at most 0.74, nearly always binding too strongly. Other functionals' values weren't checked against measurements. Levels in wide-gap oxides and nitrides are probably less sure, since they move with the share of exact exchange. The large cell moved about 95% of r²SCAN's levels and bindings by 0.09 eV or less, though it tends to move a layered host's further. Searching 61 defects again, with three times the random moves, found a lower state in HSE06 for 5 of them, by 0.2 to 0.5 eV, and at 7 of 183 stable charges.", "definitions": "The two parts are nearest neighbours of their kinds of site, and an interstitial lies beside its partner or on an atom beside it. A binding energy is the separate parts' energy less the pair's, so it's positive where they attract. At a fixed charge the parts share it in the cheapest way that their counted states allow, which may leave a hole (h⁺) or an electron (e⁻) to the crystal. At a given Fermi level each has its own stable charge, and electrons come and go at that level. A neutral defect is the lowest of its neutral state and its charged ones with their carriers given to the crystal, at the band's edge or self-trapped. Each charge has the lowest sites, shape and spin that were found for it, so a level may join states on unlike sites. Levels are thermodynamic. Stable charges, structures and unlabelled values are HSE06's. A level at or just beyond an edge is of a localised state, and may lie inside the real gap, above all where HSE06's is too narrow. Another functional's values are for the same charges, from its own valence band, and may lie outside its own gap. They're left out where no such state was obtained in it, or its lowest isn't counted. A state isn't counted if a carrier has over 30% of its weight spread on the far half of the atoms, so shallow, hydrogen-like levels are missing, and such a donor or acceptor shows as charged across the gap. Nor is one in which the host breaks down at an extreme charge, by joining its anions with more holes than the parts bring or by further atoms leaving their sites, though most that have a milder charge's shape do count, as do most pairs with v_O at +2. Such states weren't searched in full. Where a note says that a state is so much lower as another defect, with its parts further apart or in a distorted cell, that is before any charge correction. A state's energy is its cell's less the perfect cell's, with its electrons exchanged at the valence band's top and no reservoir for its atoms. Its nearest atoms are in Å from its middle. An atom's moment is the spin in its share of the cell, which can be a neighbour's dangling bond's. A small v is a vacancy.", "notes_with_values_in_HSE06_unless_they_name_another_method": ["Some of these results are doubtful; see the notes after them."], "band_gap_eV": {"HSE06": 4.2, "PBE0": 4.91, "r2SCAN": 3.03}, "binding_energies": {"at_fixed_charge": [{"reaction": "Sn_Ga(+1) + v_O(+2) → Sn_Ga–v_O(+3)", "binding_eV": {"HSE06": -1.22, "r2SCAN": -1.19}}, {"reaction": "Sn_Ga(+1) + v_O(0) → Sn_Ga–v_O(+1)", "binding_eV": {"HSE06": 0.47, "PBE0": 0.47, "r2SCAN": 0.45, "r2SCAN_in_the_large_cell": 0.43}}], "by_fermi_level_in_HSE06": [{"fermi_level": "the host's own trapped hole's", "reaction": "Sn_Ga(+1) + v_O(+2) → Sn_Ga–v_O(+3)", "binding_eV": {"HSE06": -1.22}}, {"fermi_level": "mid-gap", "reaction": "Sn_Ga(+1) + v_O(+2) + 2 e⁻ → Sn_Ga–v_O(+1)", "binding_eV": {"HSE06": -0.85}}, {"fermi_level": "the conduction band's bottom", "reaction": "Sn_Ga(+1) + v_O(0) → Sn_Ga–v_O(+1)", "binding_eV": {"HSE06": 0.47}}], "between_neutral_defects_in_HSE06": {"binding_eV": {"HSE06": 0.47}, "with_their_carriers_in_the_crystal": ["Sn_Ga–v_O(+1)", "Sn_Ga(+1)"]}}, "stable_charges_in_HSE06": [3, 1], "charge_transition_levels": [{"transition": "(+3/+1)", "above_valence_band_eV": {"HSE06": 1.92, "r2SCAN": 0.98}, "below_conduction_band_in_HSE06_eV": 2.28}], "levels_of_metastable_charges_between": [{"transition": "(+3/+2)", "above_valence_band_eV": {"HSE06": 2.58, "r2SCAN": 1.61}, "below_conduction_band_in_HSE06_eV": 1.62}, {"transition": "(+2/+1)", "above_valence_band_eV": {"HSE06": 1.25, "r2SCAN": 0.34}, "below_conduction_band_in_HSE06_eV": 2.94}], "levels_at_or_just_beyond_an_edge_in_HSE06": [{"transition": "(+1/-1)", "above_valence_band_eV": {"HSE06": 4.29, "PBE0": 4.67, "r2SCAN": 3.38, "r2SCAN_in_the_large_cell": 3.36}, "below_conduction_band_in_HSE06_eV": -0.09, "below_conduction_band_in_PBE0_eV": 0.24}], "parts_alone": {"Sn_Ga": {"stable_charges_in_HSE06": [1], "charge_transition_levels": []}, "v_O": {"stable_charges_in_HSE06": [2, 0], "charge_transition_levels": [{"transition": "(+2/0)", "above_valence_band_eV": {"HSE06": 2.76, "PBE0": 3.14, "r2SCAN": 1.8, "r2SCAN_in_the_large_cell": 1.79}, "below_conduction_band_in_HSE06_eV": 1.44}], "levels_of_metastable_charges_between": [{"transition": "(+2/+1)", "above_valence_band_eV": {"HSE06": 3.31, "PBE0": 3.69, "r2SCAN": 2.27, "r2SCAN_in_the_large_cell": 2.26}, "below_conduction_band_in_HSE06_eV": 0.89}, {"transition": "(+1/0)", "above_valence_band_eV": {"HSE06": 2.21, "PBE0": 2.59, "r2SCAN": 1.32, "r2SCAN_in_the_large_cell": 1.31}, "below_conduction_band_in_HSE06_eV": 1.99}]}}, "states": [{"method": "HSE06", "charge": 3, "stable_for_fermi_levels_eV": [0.0, 1.92], "net_spin_μB": 0, "structure": "One Ga lies between the sites, with 4 O at 1.80 to 2.03 Å. One Sn lies on a 6-fold site of Ga, with 5 O at 1.94 to 2.07 Å. A 4-fold site of Ga is empty, 1.03 Å from the Ga and 3.49 Å from the Sn. A 4-fold site of O is empty, 2.88 Å from the Ga and 2.22 Å from the Sn. The two empty sites are 1.87 Å apart. Those two atoms are 4.45 Å apart.", "energy_eV": {"HSE06": -1682.238}, "of_which_Kumagai_Oba_correction_eV": 1.322, "nearest_atoms": ["Ga -1.85 0.00 0.89", "Sn 2.46 0.00 -0.25", "O -0.58 0.01 2.16", "O -1.96 1.54 -0.05", "O -1.96 -1.53 -0.05", "O 4.37 0.00 0.09", "O 1.89 -1.53 0.88", "O 1.88 1.54 0.88", "O -3.88 0.00 0.91", "O 2.35 1.45 -1.71", "O 2.36 -1.45 -1.72", "Ga 0.53 -1.69 -2.55", "Ga 0.51 1.70 -2.55", "O 0.78 0.00 -3.42", "O -2.77 1.50 2.91", "O -2.78 -1.50 2.92"], "next_state_found": {"method": "HSE06", "higher_by_eV": {"HSE06": 0.04}, "net_spin_μB": 0, "structure": "One Ga lies between the sites, with 4 O at 1.79 to 2.03 Å. One Sn lies on a 6-fold site of Ga, with 5 O at 1.95 to 2.06 Å. A 4-fold site of Ga is empty, 1.03 Å from the Ga and 3.65 Å from the Sn. A 4-fold site of O is empty, 2.88 Å from the Ga and 2.28 Å from the Sn. The two empty sites are 1.87 Å apart. Those two atoms are 4.50 Å apart."}}, {"method": "HSE06", "charge": 2, "stable_for_fermi_levels_eV": null, "net_spin_μB": 1, "structure": "One Sn lies on a 6-fold site of Ga, with 5 O at 2.04 to 2.17 Å. A 4-fold site of O is empty, 1.89 Å from the Sn. Of the host's other atoms, these have drawn together: Ga–Ga from 3.62 to 2.80 Å and Ga–O from 3.30 to 2.06 Å. Its largest moments, in μB, are 0.38 on Sn.", "energy_eV": {"HSE06": -1679.66}, "of_which_Kumagai_Oba_correction_eV": 0.61}, {"method": "HSE06", "charge": 1, "stable_for_fermi_levels_eV": [1.92, 4.2], "net_spin_μB": 0, "structure": "One Sn lies 0.43 Å from a 4-fold site of Ga, with 3 O at 2.04 to 2.07 Å. A 3-fold site of O is empty, 1.41 Å from the Sn.", "energy_eV": {"HSE06": -1678.406}, "of_which_Kumagai_Oba_correction_eV": 0.175, "nearest_atoms": ["Sn 0.14 0.00 0.69", "O 1.30 -1.53 1.38", "O 1.30 1.53 1.39", "O -1.03 0.00 2.40", "Ga 0.26 1.65 -1.99", "Ga 0.26 -1.66 -2.00", "O 0.40 0.00 -3.17"], "next_state_found": {"method": "HSE06", "higher_by_eV": {"HSE06": 0.1}, "net_spin_μB": 0, "structure": "One Sn lies 0.38 Å from a 4-fold site of Ga, with 3 O at 1.99 to 2.03 Å. A 3-fold site of O is empty, 1.46 Å from the Sn."}}, {"method": "HSE06", "charge": 0, "stable_for_fermi_levels_eV": null, "net_spin_μB": 1, "structure": "One Sn lies on a 6-fold site of Ga, with 5 O at 2.10 to 2.21 Å. A 3-fold site of O is empty, 1.80 Å from the Sn. Its largest moments, in μB, are 0.30 on Sn, 0.12 on Ga and 0.12 on Ga.", "energy_eV": {"HSE06": -1673.896}, "of_which_Kumagai_Oba_correction_eV": 0}, {"method": "HSE06", "charge": -1, "stable_for_fermi_levels_eV": null, "net_spin_μB": 0, "structure": "One Sn lies on a 6-fold site of Ga, with 5 O at 2.18 to 2.35 Å. A 3-fold site of O is empty, 1.80 Å from the Sn. Of the host's other atoms, these have drawn together: Ga–Ga from 3.04 to 2.43 Å.", "energy_eV": {"HSE06": -1669.834}, "of_which_Kumagai_Oba_correction_eV": 0.096}], "search": {"charges_tried": [-3, -2, -1, 0, 1, 2, 3], "r2SCAN_relaxations_in_the_small_cell": 525, "r2SCAN_relaxations_in_the_main_cell": 47, "HSE06_relaxations": 18}, "host_crystal": {"lattice": "relaxed in r²SCAN", "primitive_cell_Å": ["0.0000 3.0389 0.0000", "-1.3883 0.0000 5.6397", "6.1273 -1.5195 0.0024"], "atoms_Å": ["Ga 0.7000 0.0000 1.6630", "Ga 4.0390 1.5195 3.9792", "Ga 3.9246 0.0000 1.0480", "Ga 0.8144 1.5195 4.5941", "O 1.1667 0.0000 3.4363", "O 3.5723 1.5195 2.2059", "O 2.0360 0.0000 0.3591", "O 2.7030 1.5195 5.2830", "O 5.0319 0.0000 4.2674", "O -0.2929 1.5195 1.3748"], "static_permittivity_in_r2SCAN_xx_yy_zz": [10.2, 10.4, 12.2], "supercells": {"small": {"atoms": 80, "nearest_image_Å": 9.5}, "main": {"atoms": 170, "nearest_image_Å": 12.6, "matrix": [[-2, -2, -1], [-4, 1, 0], [1, -1, -2]], "k_point": [0.23, -0.188, -0.083]}, "large": {"atoms": 340, "nearest_image_Å": 16.3}}}, "notes_on_the_results": {"notes_with_values_in_HSE06_unless_they_name_another_method": ["Sn_Ga–v_O(+3) was, in r²SCAN, 0.40 eV lower with its parts further apart, which isn't counted.", "Sn_Ga–v_O(+3) was, in HSE06, 0.39 eV lower with its parts further apart, which isn't counted.", "Sn_Ga–v_O(+2) was, in r²SCAN, 0.30 eV lower with its parts further apart, which isn't counted.", "Sn_Ga–v_O(+2) was, in HSE06, 0.27 eV lower with its parts further apart, which isn't counted.", "In HSE06 the host traps a hole by itself, 0.24 eV from the band's edge, so a further one that a defect holds no more than 0.05 eV deeper isn't counted."]}, "run_times": ["search of many r²SCAN relaxations, four at a time, in the small cell, 13 runs (79 to 80 atoms): 839 to 1,989 s each on 16 vCPUs (AMD EPYC, Intel Xeon).", "r²SCAN relaxation, in the main cell, 48 runs: 52 to 321 s each on 8 vCPUs (AMD EPYC, Intel Xeon).", "HSE06 band edges, in the primitive cell (10 atoms): 16 s on 32 vCPUs (AMD EPYC).", "r²SCAN band edges, in the primitive cell, 2 runs (10 atoms): 4 to 44 s each on 32 vCPUs (AMD EPYC).", "HSE06 relaxation, in the main cell, 15 runs: 7 to 20 s each on one H100.", "r²SCAN relaxation, in the large cell: 58 s on 32 vCPUs (AMD EPYC).", "r²SCAN relaxation, in the large cell, 3 runs: 6 to 7 s each on one H100.", "PBE0 relaxation, in the main cell, 4 runs: 6 to 7 s each on one H100.", "PBE0 band edges, in the primitive cell (10 atoms): 13 s on 32 vCPUs (AMD EPYC).", "HSE06 relaxation, in the main cell, 4 runs: 202 to 1,652 s each on 16 vCPUs (Intel Xeon).", "HSE06 band edges, in the primitive cell (10 atoms): 73 s on 16 vCPUs (Intel Xeon).", "PBE0 band edges, in the primitive cell (10 atoms): 32 s on 16 vCPUs (Intel Xeon)."]}